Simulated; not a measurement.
{"series": "NH, at the vacancy that O233 leaves in a stack of orthorhombic HfO₂(100) on amorphous SiO₂, and in stacks of the same bonding, by the share of Zr among Hf and Zr", "what_changes": "the share of Zr among Hf and Zr", "about": "These values are gathered from the members' own records, and the series may have further members that aren't given here. A pair of members is compared in the methods that have both. The methods disagree on it if two put it in opposite orders, each by more than any stated margin, and it's otherwise too close to tell if one is within that margin. Signs are counted likewise. A percentage is null where the mean size is within the margin. Agreement between methods doesn't show that they're right.", "quantities": [{"quantity": "the binding energy against the free atoms or radicals, in eV, with the Fermi level at mid-gap in the material that each member names", "methods_and_checks": [{"for": ["0%: a vacancy of O, with orthorhombic HfO₂"], "about": "Plane-wave PAW DFT, with waves that fade out about a cutoff of 510 eV and end at 561, the one k-point (¼, ¼, ¼) and 0.01 eV of Gaussian smearing. The meta-GGA r²SCAN and the screened hybrid HSE06 each relaxed all the atoms, at a fixed lattice. The learned potential PET-MAD proposed the forms. Each defect is in its lowest held charge, and a group such as OH is whole unless a note says otherwise. A layer's band edges are calculated apart, in the same functional on a k-mesh, and lined up by the potential at its inner atoms. They are the bulk material's, and lack a thin layer's confinement, though a monolayer's are those of the lone sheet. A crystal's have r²SCAN's shift from spin–orbit coupling, which nothing else has, and a glass's lie in the tails of its bands. Against 10 measured activation energies of H₂'s reaction with dangling bonds and of the H's loss, with zero-point terms, HSE06 was 0.35 eV off on average (16% of their size). That missed our marks, but beat predicting no change between like cases. The others' mean misses were: HISS 0.36 eV (17%), r²SCAN 0.39 eV (18%). At the Si and Ge of a channel, its barriers counted from H₂ in the gas were on average 0.33 eV too low (21%), and its energies to free an H atom 0.48 eV too high (18%). Some of the measured barriers count from H₂ dissolved in the oxide, which could move that first error by 0.1 eV (6%) either way. Those are all in Si, SiGe, SiC or SiO₂, and no other material's, passivant's or step's energy was checked. r²SCAN's anharmonic X–H stretches were on average 2.6% from 12 measured ones, some of them on free surfaces. That failed our check, as it did no better between like cases than predicting no change. Against 10 measured levels of dangling bonds at Si and SiC under SiO₂, HSE06 was 0.58 eV off on average (28% of the gap). That failed our check, as it did no better between like cases than predicting no change. On Si its +1/0 levels were on average 0.31 eV too low (28%), and its 0/−1 levels 0.13 eV too high (12%). On SiC those of a C adatom over a second-layer C, which may not be the measured centre, were 2.01 eV too high (62%). Against 46 measured levels of main-group defects in bulk crystals, placed in the middle of such stacks' channels, HSE06 gave a value for 43, and was 0.13 eV off on average (7% of the gap). That missed our marks, but beat predicting no change between like cases. Against 24 measured levels of transition metals placed likewise, HSE06 was 0.18 eV off on average (13% of the gap). That passed our check. Against 9 measured levels in insulators, which are less surely assigned, HSE06 gave a value for 7, and was 0.54 eV off on average (8% of the insulator's calculated gap), mostly too low. That missed our marks, but beat predicting no change between like cases. Against 36 measured valence offsets at insulators, HSE06 was 0.73 eV off on average (36% of their size), mostly too low. That missed our marks, but beat predicting no change between like cases. HSE06's isotropic hyperfine couplings were a median of 22% from 9 measured ones. That missed our marks, but beat predicting no change between like cases. For orthorhombic HfO₂(100) on amorphous SiO₂, the HSE06 barrier for holes from orthorhombic HfO₂ into amorphous SiO₂, as a mean over its interfaces, is 0.52 eV (52%) under the median of 2 laboratories' measurements."}, {"for": ["50%: a vacancy of O, with orthorhombic Hf₀.₅Zr₀.₅O₂"], "about": "Plane-wave PAW DFT, with waves that fade out about a cutoff of 510 eV and end at 561, the one k-point (¼, ¼, ¼) and 0.01 eV of Gaussian smearing. The meta-GGA r²SCAN and the screened hybrid HSE06 each relaxed all the atoms, at a fixed lattice. The learned potential PET-MAD proposed the forms. Each defect is in its lowest held charge, and a group such as OH is whole unless a note says otherwise. A layer's band edges are calculated apart, in the same functional on a k-mesh, and lined up by the potential at its inner atoms. They are the bulk material's, and lack a thin layer's confinement, though a monolayer's are those of the lone sheet. A crystal's have r²SCAN's shift from spin–orbit coupling, which nothing else has, and a glass's lie in the tails of its bands. Against 10 measured activation energies of H₂'s reaction with dangling bonds and of the H's loss, with zero-point terms, HSE06 was 0.35 eV off on average (16% of their size). That missed our marks, but beat predicting no change between like cases. The others' mean misses were: HISS 0.36 eV (17%), r²SCAN 0.39 eV (18%). At the Si and Ge of a channel, its barriers counted from H₂ in the gas were on average 0.33 eV too low (21%), and its energies to free an H atom 0.48 eV too high (18%). Some of the measured barriers count from H₂ dissolved in the oxide, which could move that first error by 0.1 eV (6%) either way. Those are all in Si, SiGe, SiC or SiO₂, and no other material's, passivant's or step's energy was checked. r²SCAN's anharmonic X–H stretches were on average 2.6% from 12 measured ones, some of them on free surfaces. That failed our check, as it did no better between like cases than predicting no change. Against 10 measured levels of dangling bonds at Si and SiC under SiO₂, HSE06 was 0.58 eV off on average (28% of the gap). That failed our check, as it did no better between like cases than predicting no change. On Si its +1/0 levels were on average 0.31 eV too low (28%), and its 0/−1 levels 0.13 eV too high (12%). On SiC those of a C adatom over a second-layer C, which may not be the measured centre, were 2.01 eV too high (62%). Against 46 measured levels of main-group defects in bulk crystals, placed in the middle of such stacks' channels, HSE06 gave a value for 43, and was 0.13 eV off on average (7% of the gap). That missed our marks, but beat predicting no change between like cases. Against 24 measured levels of transition metals placed likewise, HSE06 was 0.18 eV off on average (13% of the gap). That passed our check. Against 9 measured levels in insulators, which are less surely assigned, HSE06 gave a value for 7, and was 0.54 eV off on average (8% of the insulator's calculated gap), mostly too low. That missed our marks, but beat predicting no change between like cases. Against 36 measured valence offsets at insulators, HSE06 was 0.73 eV off on average (36% of their size), mostly too low. That missed our marks, but beat predicting no change between like cases. HSE06's isotropic hyperfine couplings were a median of 22% from 9 measured ones. That missed our marks, but beat predicting no change between like cases."}], "members": [{"member": "0%: a vacancy of O, with orthorhombic HfO₂", "note": "At mid-gap HSE06 has the charge +2 when bare, and 0 with the passivant. In HSE06's charge +6 the group has come apart, as H263 has left it. In HSE06's charge +6 the passivant has left the vacancy's neighbours, and bonds only to O225. The vacancy has itself moved or spread, so that charge's energies and levels include a rearrangement, which the bare defect's may lack. In HSE06's charge +5 the group has come apart, as H263 has left it. In HSE06's charge +5 the passivant has left the vacancy's neighbours, and bonds only to O225. The vacancy has itself moved or spread, so that charge's energies and levels include a rearrangement, which the bare defect's may lack. In HSE06's charge +4 the group has come apart, as H263 has left it. Bare: In HSE06 these atoms have left their sites in the clean stack, by up to 1.6 Å: in charge +1, Si169. The energies and levels of such a charge include that rearrangement. With the passivant: In HSE06 these atoms have left their sites in the clean stack, by up to 3.0 Å: in charge +6 and +5, O225 and O243; in charge +4, +3 and +2, O225. The energies and levels of such a charge include that rearrangement. With the passivant: In charge +6 the atoms ended in different forms in HSE06 and r²SCAN, so part of their difference is one of structure. ", "HSE06": 4.74, "HISS": 4.51, "r²SCAN": 5.38}, {"member": "50%: a vacancy of O, with orthorhombic Hf₀.₅Zr₀.₅O₂", "note": "At mid-gap HSE06 has the charge +2 when bare, and 0 with the passivant. In HSE06's charge +6 the group has come apart, as H263 has left it. In HSE06's charge +6 the passivant has left the vacancy's neighbours, and bonds only to O225. The vacancy has itself moved or spread, so that charge's energies and levels include a rearrangement, which the bare defect's may lack. In HSE06's charge +5 the group has come apart, as H263 has left it. In HSE06's charge +5 the passivant has left the vacancy's neighbours, and bonds only to O225. The vacancy has itself moved or spread, so that charge's energies and levels include a rearrangement, which the bare defect's may lack. In HSE06's charge +4 the group has come apart, as H263 has left it. In HSE06's charge +4 the passivated vacancy has moved or spread, by the test that the bare one has. Such a charge's energies and levels include that rearrangement. With the passivant: In HSE06 these atoms have left their sites in the clean stack, by up to 3.1 Å: in charge +6 and +5, O225 and O243; in charge +4, +3 and +2, O225. The energies and levels of such a charge include that rearrangement. ", "HSE06": 4.11, "HISS": 3.88, "r²SCAN": 4.74}], "agreement": {"margin": 0.05, "all methods": {"on_each_member's_sign": {"agree": 2, "disagree": 0}, "on_each_pair's_order": {"agree": 1, "disagree": 0}}, "HISS against HSE06": {"on_each_member's_sign": {"agree": 2, "disagree": 0}, "on_each_pair's_order": {"agree": 1, "disagree": 0}, "mean_difference": -0.23, "mean_absolute_difference_as_percent_of_the_mean_size": 5.2, "mean_absolute_difference_in_changes_between_members_as_percent_of_their_mean_size": 0.0}, "r²SCAN against HSE06": {"on_each_member's_sign": {"agree": 2, "disagree": 0}, "on_each_pair's_order": {"agree": 1, "disagree": 0}, "mean_difference": 0.635, "mean_absolute_difference_as_percent_of_the_mean_size": 14.4, "mean_absolute_difference_in_changes_between_members_as_percent_of_their_mean_size": 1.6}}}, {"quantity": "the energy that passivation takes up, in eV, with atoms exchanged with their elements and the Fermi level at mid-gap in the material that each member names", "methods_and_checks": [{"for": ["0%: a vacancy of O, with orthorhombic HfO₂"], "about": "Plane-wave PAW DFT, with waves that fade out about a cutoff of 510 eV and end at 561, the one k-point (¼, ¼, ¼) and 0.01 eV of Gaussian smearing. The meta-GGA r²SCAN and the screened hybrid HSE06 each relaxed all the atoms, at a fixed lattice. The learned potential PET-MAD proposed the forms. Each defect is in its lowest held charge, and a group such as OH is whole unless a note says otherwise. A layer's band edges are calculated apart, in the same functional on a k-mesh, and lined up by the potential at its inner atoms. They are the bulk material's, and lack a thin layer's confinement, though a monolayer's are those of the lone sheet. A crystal's have r²SCAN's shift from spin–orbit coupling, which nothing else has, and a glass's lie in the tails of its bands. Against 10 measured activation energies of H₂'s reaction with dangling bonds and of the H's loss, with zero-point terms, HSE06 was 0.35 eV off on average (16% of their size). That missed our marks, but beat predicting no change between like cases. The others' mean misses were: HISS 0.36 eV (17%), r²SCAN 0.39 eV (18%). At the Si and Ge of a channel, its barriers counted from H₂ in the gas were on average 0.33 eV too low (21%), and its energies to free an H atom 0.48 eV too high (18%). Some of the measured barriers count from H₂ dissolved in the oxide, which could move that first error by 0.1 eV (6%) either way. Those are all in Si, SiGe, SiC or SiO₂, and no other material's, passivant's or step's energy was checked. r²SCAN's anharmonic X–H stretches were on average 2.6% from 12 measured ones, some of them on free surfaces. That failed our check, as it did no better between like cases than predicting no change. Against 10 measured levels of dangling bonds at Si and SiC under SiO₂, HSE06 was 0.58 eV off on average (28% of the gap). That failed our check, as it did no better between like cases than predicting no change. On Si its +1/0 levels were on average 0.31 eV too low (28%), and its 0/−1 levels 0.13 eV too high (12%). On SiC those of a C adatom over a second-layer C, which may not be the measured centre, were 2.01 eV too high (62%). Against 46 measured levels of main-group defects in bulk crystals, placed in the middle of such stacks' channels, HSE06 gave a value for 43, and was 0.13 eV off on average (7% of the gap). That missed our marks, but beat predicting no change between like cases. Against 24 measured levels of transition metals placed likewise, HSE06 was 0.18 eV off on average (13% of the gap). That passed our check. Against 9 measured levels in insulators, which are less surely assigned, HSE06 gave a value for 7, and was 0.54 eV off on average (8% of the insulator's calculated gap), mostly too low. That missed our marks, but beat predicting no change between like cases. Against 36 measured valence offsets at insulators, HSE06 was 0.73 eV off on average (36% of their size), mostly too low. That missed our marks, but beat predicting no change between like cases. HSE06's isotropic hyperfine couplings were a median of 22% from 9 measured ones. That missed our marks, but beat predicting no change between like cases. For orthorhombic HfO₂(100) on amorphous SiO₂, the HSE06 barrier for holes from orthorhombic HfO₂ into amorphous SiO₂, as a mean over its interfaces, is 0.52 eV (52%) under the median of 2 laboratories' measurements."}, {"for": ["50%: a vacancy of O, with orthorhombic Hf₀.₅Zr₀.₅O₂"], "about": "Plane-wave PAW DFT, with waves that fade out about a cutoff of 510 eV and end at 561, the one k-point (¼, ¼, ¼) and 0.01 eV of Gaussian smearing. The meta-GGA r²SCAN and the screened hybrid HSE06 each relaxed all the atoms, at a fixed lattice. The learned potential PET-MAD proposed the forms. Each defect is in its lowest held charge, and a group such as OH is whole unless a note says otherwise. A layer's band edges are calculated apart, in the same functional on a k-mesh, and lined up by the potential at its inner atoms. They are the bulk material's, and lack a thin layer's confinement, though a monolayer's are those of the lone sheet. A crystal's have r²SCAN's shift from spin–orbit coupling, which nothing else has, and a glass's lie in the tails of its bands. Against 10 measured activation energies of H₂'s reaction with dangling bonds and of the H's loss, with zero-point terms, HSE06 was 0.35 eV off on average (16% of their size). That missed our marks, but beat predicting no change between like cases. The others' mean misses were: HISS 0.36 eV (17%), r²SCAN 0.39 eV (18%). At the Si and Ge of a channel, its barriers counted from H₂ in the gas were on average 0.33 eV too low (21%), and its energies to free an H atom 0.48 eV too high (18%). Some of the measured barriers count from H₂ dissolved in the oxide, which could move that first error by 0.1 eV (6%) either way. Those are all in Si, SiGe, SiC or SiO₂, and no other material's, passivant's or step's energy was checked. r²SCAN's anharmonic X–H stretches were on average 2.6% from 12 measured ones, some of them on free surfaces. That failed our check, as it did no better between like cases than predicting no change. Against 10 measured levels of dangling bonds at Si and SiC under SiO₂, HSE06 was 0.58 eV off on average (28% of the gap). That failed our check, as it did no better between like cases than predicting no change. On Si its +1/0 levels were on average 0.31 eV too low (28%), and its 0/−1 levels 0.13 eV too high (12%). On SiC those of a C adatom over a second-layer C, which may not be the measured centre, were 2.01 eV too high (62%). Against 46 measured levels of main-group defects in bulk crystals, placed in the middle of such stacks' channels, HSE06 gave a value for 43, and was 0.13 eV off on average (7% of the gap). That missed our marks, but beat predicting no change between like cases. Against 24 measured levels of transition metals placed likewise, HSE06 was 0.18 eV off on average (13% of the gap). That passed our check. Against 9 measured levels in insulators, which are less surely assigned, HSE06 gave a value for 7, and was 0.54 eV off on average (8% of the insulator's calculated gap), mostly too low. That missed our marks, but beat predicting no change between like cases. Against 36 measured valence offsets at insulators, HSE06 was 0.73 eV off on average (36% of their size), mostly too low. That missed our marks, but beat predicting no change between like cases. HSE06's isotropic hyperfine couplings were a median of 22% from 9 measured ones. That missed our marks, but beat predicting no change between like cases."}], "members": [{"member": "0%: a vacancy of O, with orthorhombic HfO₂", "note": "At mid-gap HSE06 has the charge +2 when bare, and 0 with the passivant. In HSE06's charge +6 the group has come apart, as H263 has left it. In HSE06's charge +6 the passivant has left the vacancy's neighbours, and bonds only to O225. The vacancy has itself moved or spread, so that charge's energies and levels include a rearrangement, which the bare defect's may lack. In HSE06's charge +5 the group has come apart, as H263 has left it. In HSE06's charge +5 the passivant has left the vacancy's neighbours, and bonds only to O225. The vacancy has itself moved or spread, so that charge's energies and levels include a rearrangement, which the bare defect's may lack. In HSE06's charge +4 the group has come apart, as H263 has left it. Bare: In HSE06 these atoms have left their sites in the clean stack, by up to 1.6 Å: in charge +1, Si169. The energies and levels of such a charge include that rearrangement. With the passivant: In HSE06 these atoms have left their sites in the clean stack, by up to 3.0 Å: in charge +6 and +5, O225 and O243; in charge +4, +3 and +2, O225. The energies and levels of such a charge include that rearrangement. With the passivant: In charge +6 the atoms ended in different forms in HSE06 and r²SCAN, so part of their difference is one of structure. ", "HSE06": -1.27, "HISS": -1.2, "r²SCAN": -1.92}, {"member": "50%: a vacancy of O, with orthorhombic Hf₀.₅Zr₀.₅O₂", "note": "At mid-gap HSE06 has the charge +2 when bare, and 0 with the passivant. In HSE06's charge +6 the group has come apart, as H263 has left it. In HSE06's charge +6 the passivant has left the vacancy's neighbours, and bonds only to O225. The vacancy has itself moved or spread, so that charge's energies and levels include a rearrangement, which the bare defect's may lack. In HSE06's charge +5 the group has come apart, as H263 has left it. In HSE06's charge +5 the passivant has left the vacancy's neighbours, and bonds only to O225. The vacancy has itself moved or spread, so that charge's energies and levels include a rearrangement, which the bare defect's may lack. In HSE06's charge +4 the group has come apart, as H263 has left it. In HSE06's charge +4 the passivated vacancy has moved or spread, by the test that the bare one has. Such a charge's energies and levels include that rearrangement. With the passivant: In HSE06 these atoms have left their sites in the clean stack, by up to 3.1 Å: in charge +6 and +5, O225 and O243; in charge +4, +3 and +2, O225. The energies and levels of such a charge include that rearrangement. ", "r²SCAN": -1.29}]}, {"quantity": "the level +6/+5 with the passivant, in eV over the valence edge of the material that each member names", "methods_and_checks": [{"for": ["0%: a vacancy of O, with orthorhombic HfO₂"], "about": "Plane-wave PAW DFT, with waves that fade out about a cutoff of 510 eV and end at 561, the one k-point (¼, ¼, ¼) and 0.01 eV of Gaussian smearing. The meta-GGA r²SCAN and the screened hybrid HSE06 each relaxed all the atoms, at a fixed lattice. The learned potential PET-MAD proposed the forms. Each defect is in its lowest held charge, and a group such as OH is whole unless a note says otherwise. A layer's band edges are calculated apart, in the same functional on a k-mesh, and lined up by the potential at its inner atoms. They are the bulk material's, and lack a thin layer's confinement, though a monolayer's are those of the lone sheet. A crystal's have r²SCAN's shift from spin–orbit coupling, which nothing else has, and a glass's lie in the tails of its bands. Against 10 measured activation energies of H₂'s reaction with dangling bonds and of the H's loss, with zero-point terms, HSE06 was 0.35 eV off on average (16% of their size). That missed our marks, but beat predicting no change between like cases. The others' mean misses were: HISS 0.36 eV (17%), r²SCAN 0.39 eV (18%). At the Si and Ge of a channel, its barriers counted from H₂ in the gas were on average 0.33 eV too low (21%), and its energies to free an H atom 0.48 eV too high (18%). Some of the measured barriers count from H₂ dissolved in the oxide, which could move that first error by 0.1 eV (6%) either way. Those are all in Si, SiGe, SiC or SiO₂, and no other material's, passivant's or step's energy was checked. r²SCAN's anharmonic X–H stretches were on average 2.6% from 12 measured ones, some of them on free surfaces. That failed our check, as it did no better between like cases than predicting no change. Against 10 measured levels of dangling bonds at Si and SiC under SiO₂, HSE06 was 0.58 eV off on average (28% of the gap). That failed our check, as it did no better between like cases than predicting no change. On Si its +1/0 levels were on average 0.31 eV too low (28%), and its 0/−1 levels 0.13 eV too high (12%). On SiC those of a C adatom over a second-layer C, which may not be the measured centre, were 2.01 eV too high (62%). Against 46 measured levels of main-group defects in bulk crystals, placed in the middle of such stacks' channels, HSE06 gave a value for 43, and was 0.13 eV off on average (7% of the gap). That missed our marks, but beat predicting no change between like cases. Against 24 measured levels of transition metals placed likewise, HSE06 was 0.18 eV off on average (13% of the gap). That passed our check. Against 9 measured levels in insulators, which are less surely assigned, HSE06 gave a value for 7, and was 0.54 eV off on average (8% of the insulator's calculated gap), mostly too low. That missed our marks, but beat predicting no change between like cases. Against 36 measured valence offsets at insulators, HSE06 was 0.73 eV off on average (36% of their size), mostly too low. That missed our marks, but beat predicting no change between like cases. HSE06's isotropic hyperfine couplings were a median of 22% from 9 measured ones. That missed our marks, but beat predicting no change between like cases. For orthorhombic HfO₂(100) on amorphous SiO₂, the HSE06 barrier for holes from orthorhombic HfO₂ into amorphous SiO₂, as a mean over its interfaces, is 0.52 eV (52%) under the median of 2 laboratories' measurements."}, {"for": ["50%: a vacancy of O, with orthorhombic Hf₀.₅Zr₀.₅O₂"], "about": "Plane-wave PAW DFT, with waves that fade out about a cutoff of 510 eV and end at 561, the one k-point (¼, ¼, ¼) and 0.01 eV of Gaussian smearing. The meta-GGA r²SCAN and the screened hybrid HSE06 each relaxed all the atoms, at a fixed lattice. The learned potential PET-MAD proposed the forms. Each defect is in its lowest held charge, and a group such as OH is whole unless a note says otherwise. A layer's band edges are calculated apart, in the same functional on a k-mesh, and lined up by the potential at its inner atoms. They are the bulk material's, and lack a thin layer's confinement, though a monolayer's are those of the lone sheet. A crystal's have r²SCAN's shift from spin–orbit coupling, which nothing else has, and a glass's lie in the tails of its bands. Against 10 measured activation energies of H₂'s reaction with dangling bonds and of the H's loss, with zero-point terms, HSE06 was 0.35 eV off on average (16% of their size). That missed our marks, but beat predicting no change between like cases. The others' mean misses were: HISS 0.36 eV (17%), r²SCAN 0.39 eV (18%). At the Si and Ge of a channel, its barriers counted from H₂ in the gas were on average 0.33 eV too low (21%), and its energies to free an H atom 0.48 eV too high (18%). Some of the measured barriers count from H₂ dissolved in the oxide, which could move that first error by 0.1 eV (6%) either way. Those are all in Si, SiGe, SiC or SiO₂, and no other material's, passivant's or step's energy was checked. r²SCAN's anharmonic X–H stretches were on average 2.6% from 12 measured ones, some of them on free surfaces. That failed our check, as it did no better between like cases than predicting no change. Against 10 measured levels of dangling bonds at Si and SiC under SiO₂, HSE06 was 0.58 eV off on average (28% of the gap). That failed our check, as it did no better between like cases than predicting no change. On Si its +1/0 levels were on average 0.31 eV too low (28%), and its 0/−1 levels 0.13 eV too high (12%). On SiC those of a C adatom over a second-layer C, which may not be the measured centre, were 2.01 eV too high (62%). Against 46 measured levels of main-group defects in bulk crystals, placed in the middle of such stacks' channels, HSE06 gave a value for 43, and was 0.13 eV off on average (7% of the gap). That missed our marks, but beat predicting no change between like cases. Against 24 measured levels of transition metals placed likewise, HSE06 was 0.18 eV off on average (13% of the gap). That passed our check. Against 9 measured levels in insulators, which are less surely assigned, HSE06 gave a value for 7, and was 0.54 eV off on average (8% of the insulator's calculated gap), mostly too low. That missed our marks, but beat predicting no change between like cases. Against 36 measured valence offsets at insulators, HSE06 was 0.73 eV off on average (36% of their size), mostly too low. That missed our marks, but beat predicting no change between like cases. HSE06's isotropic hyperfine couplings were a median of 22% from 9 measured ones. That missed our marks, but beat predicting no change between like cases."}], "members": [{"member": "0%: a vacancy of O, with orthorhombic HfO₂", "note": "In HSE06's charge +6 the group has come apart, as H263 has left it. In HSE06's charge +6 the passivant has left the vacancy's neighbours, and bonds only to O225. The vacancy has itself moved or spread, so that charge's energies and levels include a rearrangement, which the bare defect's may lack. In HSE06's charge +5 the group has come apart, as H263 has left it. In HSE06's charge +5 the passivant has left the vacancy's neighbours, and bonds only to O225. The vacancy has itself moved or spread, so that charge's energies and levels include a rearrangement, which the bare defect's may lack. In HSE06's charge +4 the group has come apart, as H263 has left it. Bare: In HSE06 these atoms have left their sites in the clean stack, by up to 1.6 Å: in charge +1, Si169. The energies and levels of such a charge include that rearrangement. With the passivant: In HSE06 these atoms have left their sites in the clean stack, by up to 3.0 Å: in charge +6 and +5, O225 and O243; in charge +4, +3 and +2, O225. The energies and levels of such a charge include that rearrangement. With the passivant: In charge +6 the atoms ended in different forms in HSE06 and r²SCAN, so part of their difference is one of structure. ", "HISS": 0.7, "r²SCAN": 0.04}, {"member": "50%: a vacancy of O, with orthorhombic Hf₀.₅Zr₀.₅O₂", "note": "In HSE06's charge +6 the group has come apart, as H263 has left it. In HSE06's charge +6 the passivant has left the vacancy's neighbours, and bonds only to O225. The vacancy has itself moved or spread, so that charge's energies and levels include a rearrangement, which the bare defect's may lack. In HSE06's charge +5 the group has come apart, as H263 has left it. In HSE06's charge +5 the passivant has left the vacancy's neighbours, and bonds only to O225. The vacancy has itself moved or spread, so that charge's energies and levels include a rearrangement, which the bare defect's may lack. In HSE06's charge +4 the group has come apart, as H263 has left it. In HSE06's charge +4 the passivated vacancy has moved or spread, by the test that the bare one has. Such a charge's energies and levels include that rearrangement. With the passivant: In HSE06 these atoms have left their sites in the clean stack, by up to 3.1 Å: in charge +6 and +5, O225 and O243; in charge +4, +3 and +2, O225. The energies and levels of such a charge include that rearrangement. ", "HISS": 0.6}]}, {"quantity": "the level +5/+4 with the passivant, in eV over the valence edge of the material that each member names", "methods_and_checks": [{"for": ["0%: a vacancy of O, with orthorhombic HfO₂"], "about": "Plane-wave PAW DFT, with waves that fade out about a cutoff of 510 eV and end at 561, the one k-point (¼, ¼, ¼) and 0.01 eV of Gaussian smearing. The meta-GGA r²SCAN and the screened hybrid HSE06 each relaxed all the atoms, at a fixed lattice. The learned potential PET-MAD proposed the forms. Each defect is in its lowest held charge, and a group such as OH is whole unless a note says otherwise. A layer's band edges are calculated apart, in the same functional on a k-mesh, and lined up by the potential at its inner atoms. They are the bulk material's, and lack a thin layer's confinement, though a monolayer's are those of the lone sheet. A crystal's have r²SCAN's shift from spin–orbit coupling, which nothing else has, and a glass's lie in the tails of its bands. Against 10 measured activation energies of H₂'s reaction with dangling bonds and of the H's loss, with zero-point terms, HSE06 was 0.35 eV off on average (16% of their size). That missed our marks, but beat predicting no change between like cases. The others' mean misses were: HISS 0.36 eV (17%), r²SCAN 0.39 eV (18%). At the Si and Ge of a channel, its barriers counted from H₂ in the gas were on average 0.33 eV too low (21%), and its energies to free an H atom 0.48 eV too high (18%). Some of the measured barriers count from H₂ dissolved in the oxide, which could move that first error by 0.1 eV (6%) either way. Those are all in Si, SiGe, SiC or SiO₂, and no other material's, passivant's or step's energy was checked. r²SCAN's anharmonic X–H stretches were on average 2.6% from 12 measured ones, some of them on free surfaces. That failed our check, as it did no better between like cases than predicting no change. Against 10 measured levels of dangling bonds at Si and SiC under SiO₂, HSE06 was 0.58 eV off on average (28% of the gap). That failed our check, as it did no better between like cases than predicting no change. On Si its +1/0 levels were on average 0.31 eV too low (28%), and its 0/−1 levels 0.13 eV too high (12%). On SiC those of a C adatom over a second-layer C, which may not be the measured centre, were 2.01 eV too high (62%). Against 46 measured levels of main-group defects in bulk crystals, placed in the middle of such stacks' channels, HSE06 gave a value for 43, and was 0.13 eV off on average (7% of the gap). That missed our marks, but beat predicting no change between like cases. Against 24 measured levels of transition metals placed likewise, HSE06 was 0.18 eV off on average (13% of the gap). That passed our check. Against 9 measured levels in insulators, which are less surely assigned, HSE06 gave a value for 7, and was 0.54 eV off on average (8% of the insulator's calculated gap), mostly too low. That missed our marks, but beat predicting no change between like cases. Against 36 measured valence offsets at insulators, HSE06 was 0.73 eV off on average (36% of their size), mostly too low. That missed our marks, but beat predicting no change between like cases. HSE06's isotropic hyperfine couplings were a median of 22% from 9 measured ones. That missed our marks, but beat predicting no change between like cases. For orthorhombic HfO₂(100) on amorphous SiO₂, the HSE06 barrier for holes from orthorhombic HfO₂ into amorphous SiO₂, as a mean over its interfaces, is 0.52 eV (52%) under the median of 2 laboratories' measurements."}, {"for": ["50%: a vacancy of O, with orthorhombic Hf₀.₅Zr₀.₅O₂"], "about": "Plane-wave PAW DFT, with waves that fade out about a cutoff of 510 eV and end at 561, the one k-point (¼, ¼, ¼) and 0.01 eV of Gaussian smearing. The meta-GGA r²SCAN and the screened hybrid HSE06 each relaxed all the atoms, at a fixed lattice. The learned potential PET-MAD proposed the forms. Each defect is in its lowest held charge, and a group such as OH is whole unless a note says otherwise. A layer's band edges are calculated apart, in the same functional on a k-mesh, and lined up by the potential at its inner atoms. They are the bulk material's, and lack a thin layer's confinement, though a monolayer's are those of the lone sheet. A crystal's have r²SCAN's shift from spin–orbit coupling, which nothing else has, and a glass's lie in the tails of its bands. Against 10 measured activation energies of H₂'s reaction with dangling bonds and of the H's loss, with zero-point terms, HSE06 was 0.35 eV off on average (16% of their size). That missed our marks, but beat predicting no change between like cases. The others' mean misses were: HISS 0.36 eV (17%), r²SCAN 0.39 eV (18%). At the Si and Ge of a channel, its barriers counted from H₂ in the gas were on average 0.33 eV too low (21%), and its energies to free an H atom 0.48 eV too high (18%). Some of the measured barriers count from H₂ dissolved in the oxide, which could move that first error by 0.1 eV (6%) either way. Those are all in Si, SiGe, SiC or SiO₂, and no other material's, passivant's or step's energy was checked. r²SCAN's anharmonic X–H stretches were on average 2.6% from 12 measured ones, some of them on free surfaces. That failed our check, as it did no better between like cases than predicting no change. Against 10 measured levels of dangling bonds at Si and SiC under SiO₂, HSE06 was 0.58 eV off on average (28% of the gap). That failed our check, as it did no better between like cases than predicting no change. On Si its +1/0 levels were on average 0.31 eV too low (28%), and its 0/−1 levels 0.13 eV too high (12%). On SiC those of a C adatom over a second-layer C, which may not be the measured centre, were 2.01 eV too high (62%). Against 46 measured levels of main-group defects in bulk crystals, placed in the middle of such stacks' channels, HSE06 gave a value for 43, and was 0.13 eV off on average (7% of the gap). That missed our marks, but beat predicting no change between like cases. Against 24 measured levels of transition metals placed likewise, HSE06 was 0.18 eV off on average (13% of the gap). That passed our check. Against 9 measured levels in insulators, which are less surely assigned, HSE06 gave a value for 7, and was 0.54 eV off on average (8% of the insulator's calculated gap), mostly too low. That missed our marks, but beat predicting no change between like cases. Against 36 measured valence offsets at insulators, HSE06 was 0.73 eV off on average (36% of their size), mostly too low. That missed our marks, but beat predicting no change between like cases. HSE06's isotropic hyperfine couplings were a median of 22% from 9 measured ones. That missed our marks, but beat predicting no change between like cases."}], "members": [{"member": "0%: a vacancy of O, with orthorhombic HfO₂", "note": "In HSE06's charge +6 the group has come apart, as H263 has left it. In HSE06's charge +6 the passivant has left the vacancy's neighbours, and bonds only to O225. The vacancy has itself moved or spread, so that charge's energies and levels include a rearrangement, which the bare defect's may lack. In HSE06's charge +5 the group has come apart, as H263 has left it. In HSE06's charge +5 the passivant has left the vacancy's neighbours, and bonds only to O225. The vacancy has itself moved or spread, so that charge's energies and levels include a rearrangement, which the bare defect's may lack. In HSE06's charge +4 the group has come apart, as H263 has left it. Bare: In HSE06 these atoms have left their sites in the clean stack, by up to 1.6 Å: in charge +1, Si169. The energies and levels of such a charge include that rearrangement. With the passivant: In HSE06 these atoms have left their sites in the clean stack, by up to 3.0 Å: in charge +6 and +5, O225 and O243; in charge +4, +3 and +2, O225. The energies and levels of such a charge include that rearrangement. With the passivant: In charge +6 the atoms ended in different forms in HSE06 and r²SCAN, so part of their difference is one of structure. ", "HSE06": 1.67, "HISS": 2.05, "TASK": 1.24, "r²SCAN": 0.83}, {"member": "50%: a vacancy of O, with orthorhombic Hf₀.₅Zr₀.₅O₂", "note": "In HSE06's charge +6 the group has come apart, as H263 has left it. In HSE06's charge +6 the passivant has left the vacancy's neighbours, and bonds only to O225. The vacancy has itself moved or spread, so that charge's energies and levels include a rearrangement, which the bare defect's may lack. In HSE06's charge +5 the group has come apart, as H263 has left it. In HSE06's charge +5 the passivant has left the vacancy's neighbours, and bonds only to O225. The vacancy has itself moved or spread, so that charge's energies and levels include a rearrangement, which the bare defect's may lack. In HSE06's charge +4 the group has come apart, as H263 has left it. In HSE06's charge +4 the passivated vacancy has moved or spread, by the test that the bare one has. Such a charge's energies and levels include that rearrangement. With the passivant: In HSE06 these atoms have left their sites in the clean stack, by up to 3.1 Å: in charge +6 and +5, O225 and O243; in charge +4, +3 and +2, O225. The energies and levels of such a charge include that rearrangement. ", "HSE06": 1.41, "HISS": 1.7, "TASK": 1.09, "r²SCAN": 0.48}], "agreement": {"margin": 0.05, "HISS against HSE06": {"on_each_member's_sign": {"agree": 2, "disagree": 0}, "on_each_pair's_order": {"agree": 1, "disagree": 0}, "mean_difference": 0.335, "mean_absolute_difference_as_percent_of_the_mean_size": 21.8, "mean_absolute_difference_in_changes_between_members_as_percent_of_their_mean_size": 34.6}, "TASK against HSE06": {"on_each_member's_sign": {"agree": 2, "disagree": 0}, "on_each_pair's_order": {"agree": 1, "disagree": 0}, "mean_difference": -0.375, "mean_absolute_difference_as_percent_of_the_mean_size": 24.4, "mean_absolute_difference_in_changes_between_members_as_percent_of_their_mean_size": 42.3}, "r²SCAN against HSE06": {"on_each_member's_sign": {"agree": 2, "disagree": 0}, "on_each_pair's_order": {"agree": 1, "disagree": 0}, "mean_difference": -0.885, "mean_absolute_difference_as_percent_of_the_mean_size": 57.5, "mean_absolute_difference_in_changes_between_members_as_percent_of_their_mean_size": 34.6}}}, {"quantity": "the level +4/+3 with the passivant, in eV over the valence edge of the material that each member names", "methods_and_checks": [{"for": ["0%: a vacancy of O, with orthorhombic HfO₂"], "about": "Plane-wave PAW DFT, with waves that fade out about a cutoff of 510 eV and end at 561, the one k-point (¼, ¼, ¼) and 0.01 eV of Gaussian smearing. The meta-GGA r²SCAN and the screened hybrid HSE06 each relaxed all the atoms, at a fixed lattice. The learned potential PET-MAD proposed the forms. Each defect is in its lowest held charge, and a group such as OH is whole unless a note says otherwise. A layer's band edges are calculated apart, in the same functional on a k-mesh, and lined up by the potential at its inner atoms. They are the bulk material's, and lack a thin layer's confinement, though a monolayer's are those of the lone sheet. A crystal's have r²SCAN's shift from spin–orbit coupling, which nothing else has, and a glass's lie in the tails of its bands. Against 10 measured activation energies of H₂'s reaction with dangling bonds and of the H's loss, with zero-point terms, HSE06 was 0.35 eV off on average (16% of their size). That missed our marks, but beat predicting no change between like cases. The others' mean misses were: HISS 0.36 eV (17%), r²SCAN 0.39 eV (18%). At the Si and Ge of a channel, its barriers counted from H₂ in the gas were on average 0.33 eV too low (21%), and its energies to free an H atom 0.48 eV too high (18%). Some of the measured barriers count from H₂ dissolved in the oxide, which could move that first error by 0.1 eV (6%) either way. Those are all in Si, SiGe, SiC or SiO₂, and no other material's, passivant's or step's energy was checked. r²SCAN's anharmonic X–H stretches were on average 2.6% from 12 measured ones, some of them on free surfaces. That failed our check, as it did no better between like cases than predicting no change. Against 10 measured levels of dangling bonds at Si and SiC under SiO₂, HSE06 was 0.58 eV off on average (28% of the gap). That failed our check, as it did no better between like cases than predicting no change. On Si its +1/0 levels were on average 0.31 eV too low (28%), and its 0/−1 levels 0.13 eV too high (12%). On SiC those of a C adatom over a second-layer C, which may not be the measured centre, were 2.01 eV too high (62%). Against 46 measured levels of main-group defects in bulk crystals, placed in the middle of such stacks' channels, HSE06 gave a value for 43, and was 0.13 eV off on average (7% of the gap). That missed our marks, but beat predicting no change between like cases. Against 24 measured levels of transition metals placed likewise, HSE06 was 0.18 eV off on average (13% of the gap). That passed our check. Against 9 measured levels in insulators, which are less surely assigned, HSE06 gave a value for 7, and was 0.54 eV off on average (8% of the insulator's calculated gap), mostly too low. That missed our marks, but beat predicting no change between like cases. Against 36 measured valence offsets at insulators, HSE06 was 0.73 eV off on average (36% of their size), mostly too low. That missed our marks, but beat predicting no change between like cases. HSE06's isotropic hyperfine couplings were a median of 22% from 9 measured ones. That missed our marks, but beat predicting no change between like cases. For orthorhombic HfO₂(100) on amorphous SiO₂, the HSE06 barrier for holes from orthorhombic HfO₂ into amorphous SiO₂, as a mean over its interfaces, is 0.52 eV (52%) under the median of 2 laboratories' measurements."}, {"for": ["50%: a vacancy of O, with orthorhombic Hf₀.₅Zr₀.₅O₂"], "about": "Plane-wave PAW DFT, with waves that fade out about a cutoff of 510 eV and end at 561, the one k-point (¼, ¼, ¼) and 0.01 eV of Gaussian smearing. The meta-GGA r²SCAN and the screened hybrid HSE06 each relaxed all the atoms, at a fixed lattice. The learned potential PET-MAD proposed the forms. Each defect is in its lowest held charge, and a group such as OH is whole unless a note says otherwise. A layer's band edges are calculated apart, in the same functional on a k-mesh, and lined up by the potential at its inner atoms. They are the bulk material's, and lack a thin layer's confinement, though a monolayer's are those of the lone sheet. A crystal's have r²SCAN's shift from spin–orbit coupling, which nothing else has, and a glass's lie in the tails of its bands. Against 10 measured activation energies of H₂'s reaction with dangling bonds and of the H's loss, with zero-point terms, HSE06 was 0.35 eV off on average (16% of their size). That missed our marks, but beat predicting no change between like cases. The others' mean misses were: HISS 0.36 eV (17%), r²SCAN 0.39 eV (18%). At the Si and Ge of a channel, its barriers counted from H₂ in the gas were on average 0.33 eV too low (21%), and its energies to free an H atom 0.48 eV too high (18%). Some of the measured barriers count from H₂ dissolved in the oxide, which could move that first error by 0.1 eV (6%) either way. Those are all in Si, SiGe, SiC or SiO₂, and no other material's, passivant's or step's energy was checked. r²SCAN's anharmonic X–H stretches were on average 2.6% from 12 measured ones, some of them on free surfaces. That failed our check, as it did no better between like cases than predicting no change. Against 10 measured levels of dangling bonds at Si and SiC under SiO₂, HSE06 was 0.58 eV off on average (28% of the gap). That failed our check, as it did no better between like cases than predicting no change. On Si its +1/0 levels were on average 0.31 eV too low (28%), and its 0/−1 levels 0.13 eV too high (12%). On SiC those of a C adatom over a second-layer C, which may not be the measured centre, were 2.01 eV too high (62%). Against 46 measured levels of main-group defects in bulk crystals, placed in the middle of such stacks' channels, HSE06 gave a value for 43, and was 0.13 eV off on average (7% of the gap). That missed our marks, but beat predicting no change between like cases. Against 24 measured levels of transition metals placed likewise, HSE06 was 0.18 eV off on average (13% of the gap). That passed our check. Against 9 measured levels in insulators, which are less surely assigned, HSE06 gave a value for 7, and was 0.54 eV off on average (8% of the insulator's calculated gap), mostly too low. That missed our marks, but beat predicting no change between like cases. Against 36 measured valence offsets at insulators, HSE06 was 0.73 eV off on average (36% of their size), mostly too low. That missed our marks, but beat predicting no change between like cases. HSE06's isotropic hyperfine couplings were a median of 22% from 9 measured ones. That missed our marks, but beat predicting no change between like cases."}], "members": [{"member": "0%: a vacancy of O, with orthorhombic HfO₂", "note": "In HSE06 these two charges are never the lowest together. In HSE06's charge +6 the group has come apart, as H263 has left it. In HSE06's charge +6 the passivant has left the vacancy's neighbours, and bonds only to O225. The vacancy has itself moved or spread, so that charge's energies and levels include a rearrangement, which the bare defect's may lack. In HSE06's charge +5 the group has come apart, as H263 has left it. In HSE06's charge +5 the passivant has left the vacancy's neighbours, and bonds only to O225. The vacancy has itself moved or spread, so that charge's energies and levels include a rearrangement, which the bare defect's may lack. In HSE06's charge +4 the group has come apart, as H263 has left it. Bare: In HSE06 these atoms have left their sites in the clean stack, by up to 1.6 Å: in charge +1, Si169. The energies and levels of such a charge include that rearrangement. With the passivant: In HSE06 these atoms have left their sites in the clean stack, by up to 3.0 Å: in charge +6 and +5, O225 and O243; in charge +4, +3 and +2, O225. The energies and levels of such a charge include that rearrangement. With the passivant: In charge +6 the atoms ended in different forms in HSE06 and r²SCAN, so part of their difference is one of structure. ", "HSE06": 1.77, "HISS": 2.37, "TASK": 1.6, "r²SCAN": 0.93}, {"member": "50%: a vacancy of O, with orthorhombic Hf₀.₅Zr₀.₅O₂", "note": "In HSE06 these two charges are never the lowest together. In HSE06's charge +6 the group has come apart, as H263 has left it. In HSE06's charge +6 the passivant has left the vacancy's neighbours, and bonds only to O225. The vacancy has itself moved or spread, so that charge's energies and levels include a rearrangement, which the bare defect's may lack. In HSE06's charge +5 the group has come apart, as H263 has left it. In HSE06's charge +5 the passivant has left the vacancy's neighbours, and bonds only to O225. The vacancy has itself moved or spread, so that charge's energies and levels include a rearrangement, which the bare defect's may lack. In HSE06's charge +4 the group has come apart, as H263 has left it. In HSE06's charge +4 the passivated vacancy has moved or spread, by the test that the bare one has. Such a charge's energies and levels include that rearrangement. With the passivant: In HSE06 these atoms have left their sites in the clean stack, by up to 3.1 Å: in charge +6 and +5, O225 and O243; in charge +4, +3 and +2, O225. The energies and levels of such a charge include that rearrangement. ", "HSE06": 1.91, "HISS": 2.45, "TASK": 1.62, "r²SCAN": 1.17}], "agreement": {"margin": 0.05, "HISS against HSE06": {"on_each_member's_sign": {"agree": 2, "disagree": 0}, "on_each_pair's_order": {"agree": 1, "disagree": 0}, "mean_absolute_difference_as_percent_of_the_mean_size": 31.0, "mean_absolute_difference_in_changes_between_members_as_percent_of_their_mean_size": 42.9}, "TASK against HSE06": {"on_each_member's_sign": {"agree": 2, "disagree": 0}, "on_each_pair's_order": {"agree": 0, "disagree": 0, "too_close_to_tell": 1}, "mean_difference": -0.23, "mean_absolute_difference_as_percent_of_the_mean_size": 12.5, "mean_absolute_difference_in_changes_between_members_as_percent_of_their_mean_size": 85.7}, "r²SCAN against HSE06": {"on_each_member's_sign": {"agree": 2, "disagree": 0}, "on_each_pair's_order": {"agree": 1, "disagree": 0}, "mean_difference": -0.79, "mean_absolute_difference_as_percent_of_the_mean_size": 42.9, "mean_absolute_difference_in_changes_between_members_as_percent_of_their_mean_size": 71.4}}}, {"quantity": "the level +4/0 with the passivant, in eV over the valence edge of the material that each member names", "methods_and_checks": [{"for": ["0%: a vacancy of O, with orthorhombic HfO₂"], "about": "Plane-wave PAW DFT, with waves that fade out about a cutoff of 510 eV and end at 561, the one k-point (¼, ¼, ¼) and 0.01 eV of Gaussian smearing. The meta-GGA r²SCAN and the screened hybrid HSE06 each relaxed all the atoms, at a fixed lattice. The learned potential PET-MAD proposed the forms. Each defect is in its lowest held charge, and a group such as OH is whole unless a note says otherwise. A layer's band edges are calculated apart, in the same functional on a k-mesh, and lined up by the potential at its inner atoms. They are the bulk material's, and lack a thin layer's confinement, though a monolayer's are those of the lone sheet. A crystal's have r²SCAN's shift from spin–orbit coupling, which nothing else has, and a glass's lie in the tails of its bands. Against 10 measured activation energies of H₂'s reaction with dangling bonds and of the H's loss, with zero-point terms, HSE06 was 0.35 eV off on average (16% of their size). That missed our marks, but beat predicting no change between like cases. The others' mean misses were: HISS 0.36 eV (17%), r²SCAN 0.39 eV (18%). At the Si and Ge of a channel, its barriers counted from H₂ in the gas were on average 0.33 eV too low (21%), and its energies to free an H atom 0.48 eV too high (18%). Some of the measured barriers count from H₂ dissolved in the oxide, which could move that first error by 0.1 eV (6%) either way. Those are all in Si, SiGe, SiC or SiO₂, and no other material's, passivant's or step's energy was checked. r²SCAN's anharmonic X–H stretches were on average 2.6% from 12 measured ones, some of them on free surfaces. That failed our check, as it did no better between like cases than predicting no change. Against 10 measured levels of dangling bonds at Si and SiC under SiO₂, HSE06 was 0.58 eV off on average (28% of the gap). That failed our check, as it did no better between like cases than predicting no change. On Si its +1/0 levels were on average 0.31 eV too low (28%), and its 0/−1 levels 0.13 eV too high (12%). On SiC those of a C adatom over a second-layer C, which may not be the measured centre, were 2.01 eV too high (62%). Against 46 measured levels of main-group defects in bulk crystals, placed in the middle of such stacks' channels, HSE06 gave a value for 43, and was 0.13 eV off on average (7% of the gap). That missed our marks, but beat predicting no change between like cases. Against 24 measured levels of transition metals placed likewise, HSE06 was 0.18 eV off on average (13% of the gap). That passed our check. Against 9 measured levels in insulators, which are less surely assigned, HSE06 gave a value for 7, and was 0.54 eV off on average (8% of the insulator's calculated gap), mostly too low. That missed our marks, but beat predicting no change between like cases. Against 36 measured valence offsets at insulators, HSE06 was 0.73 eV off on average (36% of their size), mostly too low. That missed our marks, but beat predicting no change between like cases. HSE06's isotropic hyperfine couplings were a median of 22% from 9 measured ones. That missed our marks, but beat predicting no change between like cases. For orthorhombic HfO₂(100) on amorphous SiO₂, the HSE06 barrier for holes from orthorhombic HfO₂ into amorphous SiO₂, as a mean over its interfaces, is 0.52 eV (52%) under the median of 2 laboratories' measurements."}, {"for": ["50%: a vacancy of O, with orthorhombic Hf₀.₅Zr₀.₅O₂"], "about": "Plane-wave PAW DFT, with waves that fade out about a cutoff of 510 eV and end at 561, the one k-point (¼, ¼, ¼) and 0.01 eV of Gaussian smearing. The meta-GGA r²SCAN and the screened hybrid HSE06 each relaxed all the atoms, at a fixed lattice. The learned potential PET-MAD proposed the forms. Each defect is in its lowest held charge, and a group such as OH is whole unless a note says otherwise. A layer's band edges are calculated apart, in the same functional on a k-mesh, and lined up by the potential at its inner atoms. They are the bulk material's, and lack a thin layer's confinement, though a monolayer's are those of the lone sheet. A crystal's have r²SCAN's shift from spin–orbit coupling, which nothing else has, and a glass's lie in the tails of its bands. Against 10 measured activation energies of H₂'s reaction with dangling bonds and of the H's loss, with zero-point terms, HSE06 was 0.35 eV off on average (16% of their size). That missed our marks, but beat predicting no change between like cases. The others' mean misses were: HISS 0.36 eV (17%), r²SCAN 0.39 eV (18%). At the Si and Ge of a channel, its barriers counted from H₂ in the gas were on average 0.33 eV too low (21%), and its energies to free an H atom 0.48 eV too high (18%). Some of the measured barriers count from H₂ dissolved in the oxide, which could move that first error by 0.1 eV (6%) either way. Those are all in Si, SiGe, SiC or SiO₂, and no other material's, passivant's or step's energy was checked. r²SCAN's anharmonic X–H stretches were on average 2.6% from 12 measured ones, some of them on free surfaces. That failed our check, as it did no better between like cases than predicting no change. Against 10 measured levels of dangling bonds at Si and SiC under SiO₂, HSE06 was 0.58 eV off on average (28% of the gap). That failed our check, as it did no better between like cases than predicting no change. On Si its +1/0 levels were on average 0.31 eV too low (28%), and its 0/−1 levels 0.13 eV too high (12%). On SiC those of a C adatom over a second-layer C, which may not be the measured centre, were 2.01 eV too high (62%). Against 46 measured levels of main-group defects in bulk crystals, placed in the middle of such stacks' channels, HSE06 gave a value for 43, and was 0.13 eV off on average (7% of the gap). That missed our marks, but beat predicting no change between like cases. Against 24 measured levels of transition metals placed likewise, HSE06 was 0.18 eV off on average (13% of the gap). That passed our check. Against 9 measured levels in insulators, which are less surely assigned, HSE06 gave a value for 7, and was 0.54 eV off on average (8% of the insulator's calculated gap), mostly too low. That missed our marks, but beat predicting no change between like cases. Against 36 measured valence offsets at insulators, HSE06 was 0.73 eV off on average (36% of their size), mostly too low. That missed our marks, but beat predicting no change between like cases. HSE06's isotropic hyperfine couplings were a median of 22% from 9 measured ones. That missed our marks, but beat predicting no change between like cases."}], "members": [{"member": "0%: a vacancy of O, with orthorhombic HfO₂", "note": "In HSE06's charge +6 the group has come apart, as H263 has left it. In HSE06's charge +6 the passivant has left the vacancy's neighbours, and bonds only to O225. The vacancy has itself moved or spread, so that charge's energies and levels include a rearrangement, which the bare defect's may lack. In HSE06's charge +5 the group has come apart, as H263 has left it. In HSE06's charge +5 the passivant has left the vacancy's neighbours, and bonds only to O225. The vacancy has itself moved or spread, so that charge's energies and levels include a rearrangement, which the bare defect's may lack. In HSE06's charge +4 the group has come apart, as H263 has left it. Bare: In HSE06 these atoms have left their sites in the clean stack, by up to 1.6 Å: in charge +1, Si169. The energies and levels of such a charge include that rearrangement. With the passivant: In HSE06 these atoms have left their sites in the clean stack, by up to 3.0 Å: in charge +6 and +5, O225 and O243; in charge +4, +3 and +2, O225. The energies and levels of such a charge include that rearrangement. With the passivant: In charge +6 the atoms ended in different forms in HSE06 and r²SCAN, so part of their difference is one of structure. ", "HSE06": 1.74, "HISS": 2.34, "TASK": 1.1, "r²SCAN": 0.92}, {"member": "50%: a vacancy of O, with orthorhombic Hf₀.₅Zr₀.₅O₂", "note": "In HSE06's charge +6 the group has come apart, as H263 has left it. In HSE06's charge +6 the passivant has left the vacancy's neighbours, and bonds only to O225. The vacancy has itself moved or spread, so that charge's energies and levels include a rearrangement, which the bare defect's may lack. In HSE06's charge +5 the group has come apart, as H263 has left it. In HSE06's charge +5 the passivant has left the vacancy's neighbours, and bonds only to O225. The vacancy has itself moved or spread, so that charge's energies and levels include a rearrangement, which the bare defect's may lack. In HSE06's charge +4 the group has come apart, as H263 has left it. In HSE06's charge +4 the passivated vacancy has moved or spread, by the test that the bare one has. Such a charge's energies and levels include that rearrangement. With the passivant: In HSE06 these atoms have left their sites in the clean stack, by up to 3.1 Å: in charge +6 and +5, O225 and O243; in charge +4, +3 and +2, O225. The energies and levels of such a charge include that rearrangement. ", "HSE06": 1.81, "HISS": 2.39, "TASK": 1.15, "r²SCAN": 1.03}], "agreement": {"margin": 0.05, "HISS against HSE06": {"on_each_member's_sign": {"agree": 2, "disagree": 0}, "on_each_pair's_order": {"agree": 0, "disagree": 0, "too_close_to_tell": 1}, "mean_difference": 0.59, "mean_absolute_difference_as_percent_of_the_mean_size": 33.2, "mean_absolute_difference_in_changes_between_members_as_percent_of_their_mean_size": 28.6}, "TASK against HSE06": {"on_each_member's_sign": {"agree": 2, "disagree": 0}, "on_each_pair's_order": {"agree": 0, "disagree": 0, "too_close_to_tell": 1}, "mean_difference": -0.65, "mean_absolute_difference_as_percent_of_the_mean_size": 36.6, "mean_absolute_difference_in_changes_between_members_as_percent_of_their_mean_size": 28.6}, "r²SCAN against HSE06": {"on_each_member's_sign": {"agree": 2, "disagree": 0}, "on_each_pair's_order": {"agree": 1, "disagree": 0}, "mean_difference": -0.8, "mean_absolute_difference_as_percent_of_the_mean_size": 45.1, "mean_absolute_difference_in_changes_between_members_as_percent_of_their_mean_size": 57.1}}}, {"quantity": "the level +3/+2 with the passivant, in eV over the valence edge of the material that each member names", "methods_and_checks": [{"for": ["0%: a vacancy of O, with orthorhombic HfO₂"], "about": "Plane-wave PAW DFT, with waves that fade out about a cutoff of 510 eV and end at 561, the one k-point (¼, ¼, ¼) and 0.01 eV of Gaussian smearing. The meta-GGA r²SCAN and the screened hybrid HSE06 each relaxed all the atoms, at a fixed lattice. The learned potential PET-MAD proposed the forms. Each defect is in its lowest held charge, and a group such as OH is whole unless a note says otherwise. A layer's band edges are calculated apart, in the same functional on a k-mesh, and lined up by the potential at its inner atoms. They are the bulk material's, and lack a thin layer's confinement, though a monolayer's are those of the lone sheet. A crystal's have r²SCAN's shift from spin–orbit coupling, which nothing else has, and a glass's lie in the tails of its bands. Against 10 measured activation energies of H₂'s reaction with dangling bonds and of the H's loss, with zero-point terms, HSE06 was 0.35 eV off on average (16% of their size). That missed our marks, but beat predicting no change between like cases. The others' mean misses were: HISS 0.36 eV (17%), r²SCAN 0.39 eV (18%). At the Si and Ge of a channel, its barriers counted from H₂ in the gas were on average 0.33 eV too low (21%), and its energies to free an H atom 0.48 eV too high (18%). Some of the measured barriers count from H₂ dissolved in the oxide, which could move that first error by 0.1 eV (6%) either way. Those are all in Si, SiGe, SiC or SiO₂, and no other material's, passivant's or step's energy was checked. r²SCAN's anharmonic X–H stretches were on average 2.6% from 12 measured ones, some of them on free surfaces. That failed our check, as it did no better between like cases than predicting no change. Against 10 measured levels of dangling bonds at Si and SiC under SiO₂, HSE06 was 0.58 eV off on average (28% of the gap). That failed our check, as it did no better between like cases than predicting no change. On Si its +1/0 levels were on average 0.31 eV too low (28%), and its 0/−1 levels 0.13 eV too high (12%). On SiC those of a C adatom over a second-layer C, which may not be the measured centre, were 2.01 eV too high (62%). Against 46 measured levels of main-group defects in bulk crystals, placed in the middle of such stacks' channels, HSE06 gave a value for 43, and was 0.13 eV off on average (7% of the gap). That missed our marks, but beat predicting no change between like cases. Against 24 measured levels of transition metals placed likewise, HSE06 was 0.18 eV off on average (13% of the gap). That passed our check. Against 9 measured levels in insulators, which are less surely assigned, HSE06 gave a value for 7, and was 0.54 eV off on average (8% of the insulator's calculated gap), mostly too low. That missed our marks, but beat predicting no change between like cases. Against 36 measured valence offsets at insulators, HSE06 was 0.73 eV off on average (36% of their size), mostly too low. That missed our marks, but beat predicting no change between like cases. HSE06's isotropic hyperfine couplings were a median of 22% from 9 measured ones. That missed our marks, but beat predicting no change between like cases. For orthorhombic HfO₂(100) on amorphous SiO₂, the HSE06 barrier for holes from orthorhombic HfO₂ into amorphous SiO₂, as a mean over its interfaces, is 0.52 eV (52%) under the median of 2 laboratories' measurements."}, {"for": ["50%: a vacancy of O, with orthorhombic Hf₀.₅Zr₀.₅O₂"], "about": "Plane-wave PAW DFT, with waves that fade out about a cutoff of 510 eV and end at 561, the one k-point (¼, ¼, ¼) and 0.01 eV of Gaussian smearing. The meta-GGA r²SCAN and the screened hybrid HSE06 each relaxed all the atoms, at a fixed lattice. The learned potential PET-MAD proposed the forms. Each defect is in its lowest held charge, and a group such as OH is whole unless a note says otherwise. A layer's band edges are calculated apart, in the same functional on a k-mesh, and lined up by the potential at its inner atoms. They are the bulk material's, and lack a thin layer's confinement, though a monolayer's are those of the lone sheet. A crystal's have r²SCAN's shift from spin–orbit coupling, which nothing else has, and a glass's lie in the tails of its bands. Against 10 measured activation energies of H₂'s reaction with dangling bonds and of the H's loss, with zero-point terms, HSE06 was 0.35 eV off on average (16% of their size). That missed our marks, but beat predicting no change between like cases. The others' mean misses were: HISS 0.36 eV (17%), r²SCAN 0.39 eV (18%). At the Si and Ge of a channel, its barriers counted from H₂ in the gas were on average 0.33 eV too low (21%), and its energies to free an H atom 0.48 eV too high (18%). Some of the measured barriers count from H₂ dissolved in the oxide, which could move that first error by 0.1 eV (6%) either way. Those are all in Si, SiGe, SiC or SiO₂, and no other material's, passivant's or step's energy was checked. r²SCAN's anharmonic X–H stretches were on average 2.6% from 12 measured ones, some of them on free surfaces. That failed our check, as it did no better between like cases than predicting no change. Against 10 measured levels of dangling bonds at Si and SiC under SiO₂, HSE06 was 0.58 eV off on average (28% of the gap). That failed our check, as it did no better between like cases than predicting no change. On Si its +1/0 levels were on average 0.31 eV too low (28%), and its 0/−1 levels 0.13 eV too high (12%). On SiC those of a C adatom over a second-layer C, which may not be the measured centre, were 2.01 eV too high (62%). Against 46 measured levels of main-group defects in bulk crystals, placed in the middle of such stacks' channels, HSE06 gave a value for 43, and was 0.13 eV off on average (7% of the gap). That missed our marks, but beat predicting no change between like cases. Against 24 measured levels of transition metals placed likewise, HSE06 was 0.18 eV off on average (13% of the gap). That passed our check. Against 9 measured levels in insulators, which are less surely assigned, HSE06 gave a value for 7, and was 0.54 eV off on average (8% of the insulator's calculated gap), mostly too low. That missed our marks, but beat predicting no change between like cases. Against 36 measured valence offsets at insulators, HSE06 was 0.73 eV off on average (36% of their size), mostly too low. That missed our marks, but beat predicting no change between like cases. HSE06's isotropic hyperfine couplings were a median of 22% from 9 measured ones. That missed our marks, but beat predicting no change between like cases."}], "members": [{"member": "0%: a vacancy of O, with orthorhombic HfO₂", "note": "In HSE06 these two charges are never the lowest together. In HSE06's charge +6 the group has come apart, as H263 has left it. In HSE06's charge +6 the passivant has left the vacancy's neighbours, and bonds only to O225. The vacancy has itself moved or spread, so that charge's energies and levels include a rearrangement, which the bare defect's may lack. In HSE06's charge +5 the group has come apart, as H263 has left it. In HSE06's charge +5 the passivant has left the vacancy's neighbours, and bonds only to O225. The vacancy has itself moved or spread, so that charge's energies and levels include a rearrangement, which the bare defect's may lack. In HSE06's charge +4 the group has come apart, as H263 has left it. Bare: In HSE06 these atoms have left their sites in the clean stack, by up to 1.6 Å: in charge +1, Si169. The energies and levels of such a charge include that rearrangement. With the passivant: In HSE06 these atoms have left their sites in the clean stack, by up to 3.0 Å: in charge +6 and +5, O225 and O243; in charge +4, +3 and +2, O225. The energies and levels of such a charge include that rearrangement. With the passivant: In charge +6 the atoms ended in different forms in HSE06 and r²SCAN, so part of their difference is one of structure. ", "HSE06": 1.81, "HISS": 2.43, "TASK": 1.32, "r²SCAN": 1.07}, {"member": "50%: a vacancy of O, with orthorhombic Hf₀.₅Zr₀.₅O₂", "note": "In HSE06 these two charges are never the lowest together. In HSE06's charge +6 the group has come apart, as H263 has left it. In HSE06's charge +6 the passivant has left the vacancy's neighbours, and bonds only to O225. The vacancy has itself moved or spread, so that charge's energies and levels include a rearrangement, which the bare defect's may lack. In HSE06's charge +5 the group has come apart, as H263 has left it. In HSE06's charge +5 the passivant has left the vacancy's neighbours, and bonds only to O225. The vacancy has itself moved or spread, so that charge's energies and levels include a rearrangement, which the bare defect's may lack. In HSE06's charge +4 the group has come apart, as H263 has left it. In HSE06's charge +4 the passivated vacancy has moved or spread, by the test that the bare one has. Such a charge's energies and levels include that rearrangement. With the passivant: In HSE06 these atoms have left their sites in the clean stack, by up to 3.1 Å: in charge +6 and +5, O225 and O243; in charge +4, +3 and +2, O225. The energies and levels of such a charge include that rearrangement. ", "HSE06": 1.8, "HISS": 2.43, "TASK": 1.31, "r²SCAN": 1.07}], "agreement": {"margin": 0.05, "HISS against HSE06": {"on_each_member's_sign": {"agree": 2, "disagree": 0}, "on_each_pair's_order": {"agree": 0, "disagree": 0, "too_close_to_tell": 1}, "mean_difference": 0.625, "mean_absolute_difference_as_percent_of_the_mean_size": 34.6, "mean_absolute_difference_in_changes_between_members_as_percent_of_their_mean_size": null}, "TASK against HSE06": {"on_each_member's_sign": {"agree": 2, "disagree": 0}, "on_each_pair's_order": {"agree": 0, "disagree": 0, "too_close_to_tell": 1}, "mean_difference": -0.49, "mean_absolute_difference_as_percent_of_the_mean_size": 27.1, "mean_absolute_difference_in_changes_between_members_as_percent_of_their_mean_size": null}, "r²SCAN against HSE06": {"on_each_member's_sign": {"agree": 2, "disagree": 0}, "on_each_pair's_order": {"agree": 0, "disagree": 0, "too_close_to_tell": 1}, "mean_difference": -0.735, "mean_absolute_difference_as_percent_of_the_mean_size": 40.7, "mean_absolute_difference_in_changes_between_members_as_percent_of_their_mean_size": null}}}, {"quantity": "the level +2/+1 with the passivant, in eV over the valence edge of the material that each member names", "methods_and_checks": [{"for": ["0%: a vacancy of O, with orthorhombic HfO₂"], "about": "Plane-wave PAW DFT, with waves that fade out about a cutoff of 510 eV and end at 561, the one k-point (¼, ¼, ¼) and 0.01 eV of Gaussian smearing. The meta-GGA r²SCAN and the screened hybrid HSE06 each relaxed all the atoms, at a fixed lattice. The learned potential PET-MAD proposed the forms. Each defect is in its lowest held charge, and a group such as OH is whole unless a note says otherwise. A layer's band edges are calculated apart, in the same functional on a k-mesh, and lined up by the potential at its inner atoms. They are the bulk material's, and lack a thin layer's confinement, though a monolayer's are those of the lone sheet. A crystal's have r²SCAN's shift from spin–orbit coupling, which nothing else has, and a glass's lie in the tails of its bands. Against 10 measured activation energies of H₂'s reaction with dangling bonds and of the H's loss, with zero-point terms, HSE06 was 0.35 eV off on average (16% of their size). That missed our marks, but beat predicting no change between like cases. The others' mean misses were: HISS 0.36 eV (17%), r²SCAN 0.39 eV (18%). At the Si and Ge of a channel, its barriers counted from H₂ in the gas were on average 0.33 eV too low (21%), and its energies to free an H atom 0.48 eV too high (18%). Some of the measured barriers count from H₂ dissolved in the oxide, which could move that first error by 0.1 eV (6%) either way. Those are all in Si, SiGe, SiC or SiO₂, and no other material's, passivant's or step's energy was checked. r²SCAN's anharmonic X–H stretches were on average 2.6% from 12 measured ones, some of them on free surfaces. That failed our check, as it did no better between like cases than predicting no change. Against 10 measured levels of dangling bonds at Si and SiC under SiO₂, HSE06 was 0.58 eV off on average (28% of the gap). That failed our check, as it did no better between like cases than predicting no change. On Si its +1/0 levels were on average 0.31 eV too low (28%), and its 0/−1 levels 0.13 eV too high (12%). On SiC those of a C adatom over a second-layer C, which may not be the measured centre, were 2.01 eV too high (62%). Against 46 measured levels of main-group defects in bulk crystals, placed in the middle of such stacks' channels, HSE06 gave a value for 43, and was 0.13 eV off on average (7% of the gap). That missed our marks, but beat predicting no change between like cases. Against 24 measured levels of transition metals placed likewise, HSE06 was 0.18 eV off on average (13% of the gap). That passed our check. Against 9 measured levels in insulators, which are less surely assigned, HSE06 gave a value for 7, and was 0.54 eV off on average (8% of the insulator's calculated gap), mostly too low. That missed our marks, but beat predicting no change between like cases. Against 36 measured valence offsets at insulators, HSE06 was 0.73 eV off on average (36% of their size), mostly too low. That missed our marks, but beat predicting no change between like cases. HSE06's isotropic hyperfine couplings were a median of 22% from 9 measured ones. That missed our marks, but beat predicting no change between like cases. For orthorhombic HfO₂(100) on amorphous SiO₂, the HSE06 barrier for holes from orthorhombic HfO₂ into amorphous SiO₂, as a mean over its interfaces, is 0.52 eV (52%) under the median of 2 laboratories' measurements."}, {"for": ["50%: a vacancy of O, with orthorhombic Hf₀.₅Zr₀.₅O₂"], "about": "Plane-wave PAW DFT, with waves that fade out about a cutoff of 510 eV and end at 561, the one k-point (¼, ¼, ¼) and 0.01 eV of Gaussian smearing. The meta-GGA r²SCAN and the screened hybrid HSE06 each relaxed all the atoms, at a fixed lattice. The learned potential PET-MAD proposed the forms. Each defect is in its lowest held charge, and a group such as OH is whole unless a note says otherwise. A layer's band edges are calculated apart, in the same functional on a k-mesh, and lined up by the potential at its inner atoms. They are the bulk material's, and lack a thin layer's confinement, though a monolayer's are those of the lone sheet. A crystal's have r²SCAN's shift from spin–orbit coupling, which nothing else has, and a glass's lie in the tails of its bands. Against 10 measured activation energies of H₂'s reaction with dangling bonds and of the H's loss, with zero-point terms, HSE06 was 0.35 eV off on average (16% of their size). That missed our marks, but beat predicting no change between like cases. The others' mean misses were: HISS 0.36 eV (17%), r²SCAN 0.39 eV (18%). At the Si and Ge of a channel, its barriers counted from H₂ in the gas were on average 0.33 eV too low (21%), and its energies to free an H atom 0.48 eV too high (18%). Some of the measured barriers count from H₂ dissolved in the oxide, which could move that first error by 0.1 eV (6%) either way. Those are all in Si, SiGe, SiC or SiO₂, and no other material's, passivant's or step's energy was checked. r²SCAN's anharmonic X–H stretches were on average 2.6% from 12 measured ones, some of them on free surfaces. That failed our check, as it did no better between like cases than predicting no change. Against 10 measured levels of dangling bonds at Si and SiC under SiO₂, HSE06 was 0.58 eV off on average (28% of the gap). That failed our check, as it did no better between like cases than predicting no change. On Si its +1/0 levels were on average 0.31 eV too low (28%), and its 0/−1 levels 0.13 eV too high (12%). On SiC those of a C adatom over a second-layer C, which may not be the measured centre, were 2.01 eV too high (62%). Against 46 measured levels of main-group defects in bulk crystals, placed in the middle of such stacks' channels, HSE06 gave a value for 43, and was 0.13 eV off on average (7% of the gap). That missed our marks, but beat predicting no change between like cases. Against 24 measured levels of transition metals placed likewise, HSE06 was 0.18 eV off on average (13% of the gap). That passed our check. Against 9 measured levels in insulators, which are less surely assigned, HSE06 gave a value for 7, and was 0.54 eV off on average (8% of the insulator's calculated gap), mostly too low. That missed our marks, but beat predicting no change between like cases. Against 36 measured valence offsets at insulators, HSE06 was 0.73 eV off on average (36% of their size), mostly too low. That missed our marks, but beat predicting no change between like cases. HSE06's isotropic hyperfine couplings were a median of 22% from 9 measured ones. That missed our marks, but beat predicting no change between like cases."}], "members": [{"member": "0%: a vacancy of O, with orthorhombic HfO₂", "note": "In HSE06 these two charges are never the lowest together. In HSE06's charge +6 the group has come apart, as H263 has left it. In HSE06's charge +6 the passivant has left the vacancy's neighbours, and bonds only to O225. The vacancy has itself moved or spread, so that charge's energies and levels include a rearrangement, which the bare defect's may lack. In HSE06's charge +5 the group has come apart, as H263 has left it. In HSE06's charge +5 the passivant has left the vacancy's neighbours, and bonds only to O225. The vacancy has itself moved or spread, so that charge's energies and levels include a rearrangement, which the bare defect's may lack. In HSE06's charge +4 the group has come apart, as H263 has left it. Bare: In HSE06 these atoms have left their sites in the clean stack, by up to 1.6 Å: in charge +1, Si169. The energies and levels of such a charge include that rearrangement. With the passivant: In HSE06 these atoms have left their sites in the clean stack, by up to 3.0 Å: in charge +6 and +5, O225 and O243; in charge +4, +3 and +2, O225. The energies and levels of such a charge include that rearrangement. With the passivant: In charge +6 the atoms ended in different forms in HSE06 and r²SCAN, so part of their difference is one of structure. ", "HSE06": 2.24, "HISS": 2.92, "TASK": 1.18, "r²SCAN": 1.2}, {"member": "50%: a vacancy of O, with orthorhombic Hf₀.₅Zr₀.₅O₂", "note": "In HSE06 these two charges are never the lowest together. In HSE06's charge +6 the group has come apart, as H263 has left it. In HSE06's charge +6 the passivant has left the vacancy's neighbours, and bonds only to O225. The vacancy has itself moved or spread, so that charge's energies and levels include a rearrangement, which the bare defect's may lack. In HSE06's charge +5 the group has come apart, as H263 has left it. In HSE06's charge +5 the passivant has left the vacancy's neighbours, and bonds only to O225. The vacancy has itself moved or spread, so that charge's energies and levels include a rearrangement, which the bare defect's may lack. In HSE06's charge +4 the group has come apart, as H263 has left it. In HSE06's charge +4 the passivated vacancy has moved or spread, by the test that the bare one has. Such a charge's energies and levels include that rearrangement. With the passivant: In HSE06 these atoms have left their sites in the clean stack, by up to 3.1 Å: in charge +6 and +5, O225 and O243; in charge +4, +3 and +2, O225. The energies and levels of such a charge include that rearrangement. ", "HSE06": 2.41, "HISS": 3.09, "TASK": 1.42, "r²SCAN": 1.42}], "agreement": {"margin": 0.05, "HISS against HSE06": {"on_each_member's_sign": {"agree": 2, "disagree": 0}, "on_each_pair's_order": {"agree": 1, "disagree": 0}, "mean_difference": 0.68, "mean_absolute_difference_as_percent_of_the_mean_size": 29.2, "mean_absolute_difference_in_changes_between_members_as_percent_of_their_mean_size": 0.0}, "TASK against HSE06": {"on_each_member's_sign": {"agree": 2, "disagree": 0}, "on_each_pair's_order": {"agree": 1, "disagree": 0}, "mean_difference": -1.03, "mean_absolute_difference_as_percent_of_the_mean_size": 44.1, "mean_absolute_difference_in_changes_between_members_as_percent_of_their_mean_size": 41.2}, "r²SCAN against HSE06": {"on_each_member's_sign": {"agree": 2, "disagree": 0}, "on_each_pair's_order": {"agree": 1, "disagree": 0}, "mean_difference": -1.02, "mean_absolute_difference_as_percent_of_the_mean_size": 43.7, "mean_absolute_difference_in_changes_between_members_as_percent_of_their_mean_size": 29.4}}}, {"quantity": "the level +1/0 with the passivant, in eV over the valence edge of the material that each member names", "methods_and_checks": [{"for": ["0%: a vacancy of O, with orthorhombic HfO₂"], "about": "Plane-wave PAW DFT, with waves that fade out about a cutoff of 510 eV and end at 561, the one k-point (¼, ¼, ¼) and 0.01 eV of Gaussian smearing. The meta-GGA r²SCAN and the screened hybrid HSE06 each relaxed all the atoms, at a fixed lattice. The learned potential PET-MAD proposed the forms. Each defect is in its lowest held charge, and a group such as OH is whole unless a note says otherwise. A layer's band edges are calculated apart, in the same functional on a k-mesh, and lined up by the potential at its inner atoms. They are the bulk material's, and lack a thin layer's confinement, though a monolayer's are those of the lone sheet. A crystal's have r²SCAN's shift from spin–orbit coupling, which nothing else has, and a glass's lie in the tails of its bands. Against 10 measured activation energies of H₂'s reaction with dangling bonds and of the H's loss, with zero-point terms, HSE06 was 0.35 eV off on average (16% of their size). That missed our marks, but beat predicting no change between like cases. The others' mean misses were: HISS 0.36 eV (17%), r²SCAN 0.39 eV (18%). At the Si and Ge of a channel, its barriers counted from H₂ in the gas were on average 0.33 eV too low (21%), and its energies to free an H atom 0.48 eV too high (18%). Some of the measured barriers count from H₂ dissolved in the oxide, which could move that first error by 0.1 eV (6%) either way. Those are all in Si, SiGe, SiC or SiO₂, and no other material's, passivant's or step's energy was checked. r²SCAN's anharmonic X–H stretches were on average 2.6% from 12 measured ones, some of them on free surfaces. That failed our check, as it did no better between like cases than predicting no change. Against 10 measured levels of dangling bonds at Si and SiC under SiO₂, HSE06 was 0.58 eV off on average (28% of the gap). That failed our check, as it did no better between like cases than predicting no change. On Si its +1/0 levels were on average 0.31 eV too low (28%), and its 0/−1 levels 0.13 eV too high (12%). On SiC those of a C adatom over a second-layer C, which may not be the measured centre, were 2.01 eV too high (62%). Against 46 measured levels of main-group defects in bulk crystals, placed in the middle of such stacks' channels, HSE06 gave a value for 43, and was 0.13 eV off on average (7% of the gap). That missed our marks, but beat predicting no change between like cases. Against 24 measured levels of transition metals placed likewise, HSE06 was 0.18 eV off on average (13% of the gap). That passed our check. Against 9 measured levels in insulators, which are less surely assigned, HSE06 gave a value for 7, and was 0.54 eV off on average (8% of the insulator's calculated gap), mostly too low. That missed our marks, but beat predicting no change between like cases. Against 36 measured valence offsets at insulators, HSE06 was 0.73 eV off on average (36% of their size), mostly too low. That missed our marks, but beat predicting no change between like cases. HSE06's isotropic hyperfine couplings were a median of 22% from 9 measured ones. That missed our marks, but beat predicting no change between like cases. For orthorhombic HfO₂(100) on amorphous SiO₂, the HSE06 barrier for holes from orthorhombic HfO₂ into amorphous SiO₂, as a mean over its interfaces, is 0.52 eV (52%) under the median of 2 laboratories' measurements."}, {"for": ["50%: a vacancy of O, with orthorhombic Hf₀.₅Zr₀.₅O₂"], "about": "Plane-wave PAW DFT, with waves that fade out about a cutoff of 510 eV and end at 561, the one k-point (¼, ¼, ¼) and 0.01 eV of Gaussian smearing. The meta-GGA r²SCAN and the screened hybrid HSE06 each relaxed all the atoms, at a fixed lattice. The learned potential PET-MAD proposed the forms. Each defect is in its lowest held charge, and a group such as OH is whole unless a note says otherwise. A layer's band edges are calculated apart, in the same functional on a k-mesh, and lined up by the potential at its inner atoms. They are the bulk material's, and lack a thin layer's confinement, though a monolayer's are those of the lone sheet. A crystal's have r²SCAN's shift from spin–orbit coupling, which nothing else has, and a glass's lie in the tails of its bands. Against 10 measured activation energies of H₂'s reaction with dangling bonds and of the H's loss, with zero-point terms, HSE06 was 0.35 eV off on average (16% of their size). That missed our marks, but beat predicting no change between like cases. The others' mean misses were: HISS 0.36 eV (17%), r²SCAN 0.39 eV (18%). At the Si and Ge of a channel, its barriers counted from H₂ in the gas were on average 0.33 eV too low (21%), and its energies to free an H atom 0.48 eV too high (18%). Some of the measured barriers count from H₂ dissolved in the oxide, which could move that first error by 0.1 eV (6%) either way. Those are all in Si, SiGe, SiC or SiO₂, and no other material's, passivant's or step's energy was checked. r²SCAN's anharmonic X–H stretches were on average 2.6% from 12 measured ones, some of them on free surfaces. That failed our check, as it did no better between like cases than predicting no change. Against 10 measured levels of dangling bonds at Si and SiC under SiO₂, HSE06 was 0.58 eV off on average (28% of the gap). That failed our check, as it did no better between like cases than predicting no change. On Si its +1/0 levels were on average 0.31 eV too low (28%), and its 0/−1 levels 0.13 eV too high (12%). On SiC those of a C adatom over a second-layer C, which may not be the measured centre, were 2.01 eV too high (62%). Against 46 measured levels of main-group defects in bulk crystals, placed in the middle of such stacks' channels, HSE06 gave a value for 43, and was 0.13 eV off on average (7% of the gap). That missed our marks, but beat predicting no change between like cases. Against 24 measured levels of transition metals placed likewise, HSE06 was 0.18 eV off on average (13% of the gap). That passed our check. Against 9 measured levels in insulators, which are less surely assigned, HSE06 gave a value for 7, and was 0.54 eV off on average (8% of the insulator's calculated gap), mostly too low. That missed our marks, but beat predicting no change between like cases. Against 36 measured valence offsets at insulators, HSE06 was 0.73 eV off on average (36% of their size), mostly too low. That missed our marks, but beat predicting no change between like cases. HSE06's isotropic hyperfine couplings were a median of 22% from 9 measured ones. That missed our marks, but beat predicting no change between like cases."}], "members": [{"member": "0%: a vacancy of O, with orthorhombic HfO₂", "note": "In HSE06 these two charges are never the lowest together. In HSE06's charge +6 the group has come apart, as H263 has left it. In HSE06's charge +6 the passivant has left the vacancy's neighbours, and bonds only to O225. The vacancy has itself moved or spread, so that charge's energies and levels include a rearrangement, which the bare defect's may lack. In HSE06's charge +5 the group has come apart, as H263 has left it. In HSE06's charge +5 the passivant has left the vacancy's neighbours, and bonds only to O225. The vacancy has itself moved or spread, so that charge's energies and levels include a rearrangement, which the bare defect's may lack. In HSE06's charge +4 the group has come apart, as H263 has left it. Bare: In HSE06 these atoms have left their sites in the clean stack, by up to 1.6 Å: in charge +1, Si169. The energies and levels of such a charge include that rearrangement. With the passivant: In HSE06 these atoms have left their sites in the clean stack, by up to 3.0 Å: in charge +6 and +5, O225 and O243; in charge +4, +3 and +2, O225. The energies and levels of such a charge include that rearrangement. With the passivant: In charge +6 the atoms ended in different forms in HSE06 and r²SCAN, so part of their difference is one of structure. ", "HSE06": 1.14, "HISS": 1.62, "TASK": 0.31, "r²SCAN": 0.47}, {"member": "50%: a vacancy of O, with orthorhombic Hf₀.₅Zr₀.₅O₂", "note": "In HSE06 these two charges are never the lowest together. In HSE06's charge +6 the group has come apart, as H263 has left it. In HSE06's charge +6 the passivant has left the vacancy's neighbours, and bonds only to O225. The vacancy has itself moved or spread, so that charge's energies and levels include a rearrangement, which the bare defect's may lack. In HSE06's charge +5 the group has come apart, as H263 has left it. In HSE06's charge +5 the passivant has left the vacancy's neighbours, and bonds only to O225. The vacancy has itself moved or spread, so that charge's energies and levels include a rearrangement, which the bare defect's may lack. In HSE06's charge +4 the group has come apart, as H263 has left it. In HSE06's charge +4 the passivated vacancy has moved or spread, by the test that the bare one has. Such a charge's energies and levels include that rearrangement. With the passivant: In HSE06 these atoms have left their sites in the clean stack, by up to 3.1 Å: in charge +6 and +5, O225 and O243; in charge +4, +3 and +2, O225. The energies and levels of such a charge include that rearrangement. ", "HSE06": 1.11, "HISS": 1.59, "TASK": 0.26, "r²SCAN": 0.46}], "agreement": {"margin": 0.05, "HISS against HSE06": {"on_each_member's_sign": {"agree": 2, "disagree": 0}, "on_each_pair's_order": {"agree": 0, "disagree": 0, "too_close_to_tell": 1}, "mean_difference": 0.48, "mean_absolute_difference_as_percent_of_the_mean_size": 42.7, "mean_absolute_difference_in_changes_between_members_as_percent_of_their_mean_size": null}, "TASK against HSE06": {"on_each_member's_sign": {"agree": 2, "disagree": 0}, "on_each_pair's_order": {"agree": 0, "disagree": 0, "too_close_to_tell": 1}, "mean_difference": -0.84, "mean_absolute_difference_as_percent_of_the_mean_size": 74.7, "mean_absolute_difference_in_changes_between_members_as_percent_of_their_mean_size": null}, "r²SCAN against HSE06": {"on_each_member's_sign": {"agree": 2, "disagree": 0}, "on_each_pair's_order": {"agree": 0, "disagree": 0, "too_close_to_tell": 1}, "mean_absolute_difference_as_percent_of_the_mean_size": 58.7, "mean_absolute_difference_in_changes_between_members_as_percent_of_their_mean_size": null}}}]}